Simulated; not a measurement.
{"formula": "Zr2ZnP", "space_group": "Amm2", "property": "plasma frequency and Fermi velocity", "method": {"name": "r²SCAN", "program": "The DFT code and BoltzTraP2 26.3.1", "known_error": "In our tests on 28 metals, its plasma frequencies missed the measured ones by 13% in the median and were mostly too high, most of all in the magnets Fe and FeSn, at 1.7 and 2.6 times the measured."}, "notes": ["BoltzTraP2 interpolated the bands from 1156 irreducible k-points. The sums over the Fermi surface are at 300 K, without spin–orbit coupling. The plasma frequency is Drude's, unscreened. All electrons are taken to have one mean free path λ, which isn't calculated. Correlations that make electrons heavier are left out."], "structure": {"cell": {"a": 3.743, "b": 3.751, "c": 10.035}, "sites": [["Zr", "2a", 0, 0, 0], ["Zr", "2b", 0.5, 0, 0.2954], ["Zn", "2a", 0, 0, 0.7258], ["P", "2b", 0.5, 0, 0.57]], "relaxed_in": "r²SCAN", "starting_structure": "a calculated one from the Alexandria database"}, "values": {"plasma_frequency_eV": 3.69, "rms_fermi_velocity_1e5_m_per_s": 3.98, "resistivity_times_mean_free_path_1e-16_ohm_m2": 15.6, "lowest_plasma_frequency_eV": 3.03, "highest_plasma_frequency_eV": 4.53, "resistivity_times_mean_free_path_along_best_axis_1e-16_ohm_m2": 10.5, "resistivity_times_mean_free_path_along_worst_axis_1e-16_ohm_m2": 21.9}, "ground_state": {"method": "r²SCAN", "program": "dft", "energy_above_hull_meV_per_atom": 68, "magnetic_order": "none"}, "notes_on_the_results": {"notes": ["The plasma frequency is 4.53 eV along a, 3.35 along c and 3.03 along b, with a root mean square of 3.69. On their own k-mesh, these sums have 0.58 states per eV and atom at the Fermi level.", "The resistivity times λ is 10.5 × 10⁻¹⁶ Ω m² along a, 19.1 along c and 21.9 along b, with a harmonic mean of 15.6."]}, "run_times": {"this_property": ["r²SCAN single point with band energies, 4 runs (4 atoms, 672 k-points): from 7 s (bands at 170 k-points) to 29 s (bands at 320 k-points) on 4 vCPUs, summing to 61 s.", "r²SCAN single point with band energies (4 atoms, 672 k-points, bands at 1,156 k-points): 15 s on 16 vCPUs (Intel Xeon).", "BoltzTraP2, band interpolation and Boltzmann transport, 3 runs (4 atoms, 3 bands): from 3 s (170 irreducible k-points) to 7 s (1,156 irreducible k-points) on 4 vCPUs (AMD EPYC), summing to 14 s.", "Together these used 9.0 vCPU-minutes."]}}